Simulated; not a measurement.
{"formula": "Na2SrNpF8", "space_group": "I-4m2", "property": "effective masses", "method": {"name": "r²SCAN without spin–orbit coupling or phonons, as the bare bands' conductivity masses, averaged over each edge's carriers at 300 K", "program": "The DFT code and BoltzTraP2 26.3.1"}, "notes": ["A carrier's mass is the harmonic mean over directions.", "The distance to the next band is the least at one k-point, among the states within 0.1 eV of the edge.", "A density-of-states mass is that of one band with both spins which would hold as many carriers.", "The moments are held in their order, which a real crystal may have lost at 300 K. Another order, even of nearly the same energy, can halve or double a heavy mass.", "Values are capped at 50 mₑ. A heavier mass is only rough, and the interpolation's noise can make it far too light.", "In reality an actinide's 5f bands are much changed by spin–orbit coupling and by correlation, which are left out, so the figures for any edge that is made of them are only a rough guide.", "Coordinates of k are in the reciprocal axes of the conventional cell.", "The remaining notes are on the crystal's structure and ground state.", "A partly filled 5f shell has several states in r²SCAN, and a calculation can end in one that is up to 0.1 eV per atom above the lowest, with another gap and another ranking of the magnetic orders.", "The ground state's moments on neptunium are the spins alone, without the orbital moments that spin–orbit coupling brings. The real moments on neptunium, and their order, may be quite different, or they may vanish.", "r²SCAN puts the filled 5f levels of neptunium too high and the empty ones too low, so the real gap may be much wider than r²SCAN's, as it was by 1.5 to 2 eV in our tests of three dioxides.", "With spin–orbit coupling a gap in r²SCAN is usually too narrow, so it needn't be nearer the real one than the gap without.", "r²SCAN can choose the wrong magnetic order, or give one to a crystal that really has none."], "caution": "Some of these results are doubtful; see the notes after them.", "values": {"electron_mass_mₑ": "over 50", "electron_masses_by_direction_mₑ": {"in the ab plane": 44, "along c": "over 50"}, "electron_density_of_states_mass_mₑ": 31, "effective_density_of_conduction_states_at_300_K_per_cm3": 4.4e+21, "conduction_bottom_at": "zone-boundary point k = (0.5, 0, 0.5)", "distance_to_the_next_conduction_band_of_its_spin_eV": 0.0, "distance_to_the_conduction_bottom_of_the_other_spin_eV": 0.98, "hole_mass_mₑ": "over 50", "hole_masses_by_direction_mₑ": {"in the ab plane": "over 50", "along c": "over 50"}, "hole_density_of_states_mass_mₑ": 38, "effective_density_of_valence_states_at_300_K_per_cm3": 5.9e+21, "valence_top_at": "zone-boundary point k = (0.5, 0.5, 0)", "distance_to_the_next_valence_band_of_its_spin_eV": 0.0, "distance_to_the_valence_top_of_the_other_spin_eV": 2.62}, "structure": {"cell": {"a": 5.546, "c": 11.174}, "sites": [["Na", "2a", 0, 0, 0], ["Na", "2c", 0, 0.5, 0.25], ["Sr", "2b", 0, 0, 0.5], ["Np", "2d", 0, 0.5, 0.75], ["F", "16j", 0.2353, 0.2618, 0.8679]], "relaxed_in": "r²SCAN", "starting_structure": "a calculated one from the Alexandria database"}, "ground_state": {"method": "r²SCAN", "program": "dft", "energy_above_hull_meV_per_atom": 0, "magnetic_order": "ferromagnetic", "kind_of_order_is_decided_in_this_method": false}, "notes_on_the_results": {"notes": ["Electrons, whose edge lies at the zone-boundary point k = (0.5, 0, 0.5): 44.4 mₑ in the ab plane and over 1300 along c, with a harmonic mean of 65. Their density-of-states mass, that of one band with both spins which would hold as many carriers as all their valleys do, is 31.2 mₑ. At the edge's own wavevector, the next band of its spin lies 0.04 eV higher. Among the states within 0.1 eV of the edge, that vertical distance falls to zero. The other spin's edge lies about 0.98 eV higher.", "Holes, whose edge lies at the zone-boundary point k = (0.5, 0.5, 0): 100 mₑ in the ab plane and 310 along c, with a harmonic mean of 130. Their density-of-states mass, that of one band with both spins which would hold as many carriers as all their valleys do, is 38.0 mₑ. Two bands of one spin meet at the edge, to within 5 meV. The other spin's edge lies about 2.62 eV lower.", "The gap of these bands, 1.77 eV, is well under HSE06's, 4.13, so their edges may be other states than the real ones, or have other shapes.", "A check of the slopes at some points suggests that the interpolation makes the electrons about 12% too heavy.", "The remaining notes are on the crystal's structure and ground state.", "The magnetic order is undecided, since the lowest states are too close to rank with confidence."], "on_the_method": {"known_error": "We have no test on magnets or on bands as narrow as its electrons' and holes', whose masses depend strongly on the functional, and whose real carriers often hop as small polarons."}}, "run_times": {"this_property": ["r²SCAN single point with band energies, 4 runs (12 atoms, 256 k-points, spin-polarised): from 15 s (bands at 38 k-points) to 55 s (bands at 320 k-points) on 16 vCPUs, summing to 2.1 min.", "r²SCAN single point with band energies (12 atoms, 256 k-points, bands at 1 k-point, spin-polarised): 83 s on 4 vCPUs (Intel Xeon).", "BoltzTraP2, band interpolation and Boltzmann transport (12 atoms, 6 bands, 50 irreducible k-points): 8 s on 4 vCPUs (Intel Xeon).", "Together these used 40 vCPU-minutes."]}}